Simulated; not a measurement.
{"formula": "K3B6O10Cl", "space_group": "R3m", "property": "band gap", "method": {"name": "HSE06, without phonons or spin–orbit coupling, but for the values that name the coupling", "program": "dft"}, "structure": {"cell": {"a": 10.073, "c": 8.86}, "sites": [["K", "9b", 0.1538, 0.8462, 0], ["B", "9b", 0.1506, 0.8494, 0.5538], ["B", "9b", 0.246, 0.754, 0.3354], ["O", "3a", 0, 0, 0.6601], ["O", "9b", 0.2228, 0.7772, 0.4925], ["O", "18c", 0.0994, 0.4319, 0.257], ["Cl", "3a", 0, 0, 0.2098]], "relaxed_in": "r²SCAN", "starting_structure": "a measured one from the Crystallography Open Database"}, "values": {"band_gap_eV": 6.93, "gap_type": "direct", "valence_top_at": "Γ", "conduction_bottom_at": "Γ", "least_direct_gap_eV": 6.93, "band_gap_with_spin_orbit_eV": 6.91}, "ground_state": {"method": "r²SCAN", "program": "dft", "energy_above_hull_meV_per_atom": 0, "band_gap_eV": 6.11, "magnetic_order": "none"}, "notes_on_the_results": {"notes": ["The gap with spin–orbit coupling is HSE06's, less the 0.02 eV that the coupling takes from the gap in r²SCAN on this structure."], "on_the_method": {"known_error": "In our tests on 19 crystals other than halides to which it gave over 6 eV, HSE06 missed the measured gap, mostly an edge of absorption, by 0.65 eV on average, and was usually too narrow."}}, "run_times": {"this_property": ["HSE06 single point with band energies (20 atoms, 3×3×3 k-mesh, bands at 3 k-points): 17 s on 16 vCPUs (AMD EPYC).", "r²SCAN+SOC single point with band energies (20 atoms, 54 k-points, with a search for the band edges over many further k-points): 31 s on 16 vCPUs (AMD EPYC).", "Together these used 13 vCPU-minutes.", "Of these, the runs added for a study of the band edges with spin–orbit coupling (methods run: r²SCAN+SOC) used 8.3 vCPU-minutes.", "A calculation may also rest on runs that weren't added for it."]}}